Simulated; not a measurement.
{"material": "amorphous Ta₈₁Pb₁₉ oxide", "family": "optical oxide films and glasses", "design": {"base": "Ta", "second": "Pb", "second_percent": 19, "third": null, "third_percent": 0, "fourth": null, "fourth_percent": 0}, "nominal_atomic_percent": {"O": 68.9, "Pb": 5.91, "Ta": 25.19}, "method": "The learned potential PET-MAD-S 1.6 cooled 6 melts of about 102 atoms (starting temperature 4200 to 4500 K) at 93 to 99 K/ps, with its pressure corrected to DFT's, to 45% of their starting temperature, and then to 300 K in a few ps. r²SCAN+rVV10 then relaxed each glass's atoms and volume at 0 K. Springs kept the hot anions from pairing. So fast a quench leaves more disorder than a real glass has, and the composition may really crystallise or unmix. VASP then calculated the cells in r²SCAN+rVV10 at one k-point, without spin. A cell counts as relaxed if no force is over 0.15 eV/Å. A learned potential proposes how the ions follow a strain or a field, and directions in which it slides are pinned. That can leave one cell's modulus a fifth too high. The moduli are Voigt's averages, an upper bound. Neighbours are counted within 1.32 times the cation's usual distance to its three nearest anions, and their means are over the cations. The mean bond length averages each kind of bond's median. The formation energy is from the elements' crystals and molecules, whose runs had their own cutoff and k-meshes, with no correction. The electrons' responses are plain r²SCAN's. The spectrum is of independent electrons on a finer mesh, with the empty bands raised by HSE06's shift. Tauc's line is fitted where α is 30,000 to 200,000 per cm, and no gap is given where it ends well below the cells' lowest transitions. The index is at 633 nm, from ε∞ in a finite field, with that spectrum's dispersion.", "check_against_measurements": {"summary": "Against measurements on dense films and bulk glasses of oxides and oxynitrides, this method's mean error, and its root-mean-square error in a change, were: density 1% low and 5% (45 cases); Young's modulus 18% low and 21% (29 cases); index 1% high and 3% (34 cases); dielectric constant κ 3% low and 37% (76 cases); Tauc gap 13% low and 23% (31 cases, and 1 with no value). Over amorphous materials of all sorts, they were 1% high and 2% for 50 bond lengths, and 1% high and 13% for 53 coordination numbers. No formation energy or thermal conductivity was compared.", "properties": {"density": {"bar": "met", "least_change_taken_as_resolved": "12%"}, "Young's modulus": {"bar": "missed, with an error in a change of 21% (23% among films), against a bar of 11% and 64% for predicting no change", "least_change_taken_as_resolved": "26%"}, "refractive index": {"bar": "missed, with an error in a change of 4.1% among films, against a bar of 3.5% and 19% for predicting no change", "least_change_taken_as_resolved": "7%"}, "dielectric constant κ": {"bar": "missed, with an error in a change of 37% (45% among films), against a bar of 15% and 90% for predicting no change", "least_change_taken_as_resolved": "57%"}, "Tauc gap": {"bar": "missed, with an error in a change of 23%, against a bar of 9% and 39% for predicting no change", "least_change_taken_as_resolved": "26%"}, "mean bond length": {"bar": "missed, with an error in a change of 2.7% among films, against a bar of 2% and 22% for predicting no change", "least_change_taken_as_resolved": "4%"}, "mean coordination number": {"bar": "missed, with an error in a change of 13% (15% among films), against a bar of 10% and 69% for predicting no change", "least_change_taken_as_resolved": "17%"}}}, "density_g_per_cm3": {"mean": 7.731, "standard_error": 0.089, "cells": 6}, "youngs_modulus_gpa": {"mean": 68.043, "standard_error": 4.208, "cells": 6}, "refractive_index": {"mean": 2.14, "standard_error": 0.014, "cells": 4}, "static_dielectric_constant": {"mean": 20.667, "standard_error": 1.13, "cells": 4}, "tauc_gap_ev": {"mean": 4.384, "standard_error": 0.059, "cells": 4}, "mean_coordination": {"mean": 5.695, "standard_error": 0.047, "cells": 6}, "mean_bond_length_angstrom": {"mean": 2.087, "standard_error": 0.007, "cells": 6}, "formation_energy_ev_per_atom": {"mean": -2.837, "standard_error": 0.006, "cells": 6}, "reuss_lower_bound_on_youngs_modulus_gpa": 58.959, "neighbours": {"O": {"Pb": {"number": 0.515, "median_distance_angstrom": 2.58}, "Ta": {"number": 2.055, "median_distance_angstrom": 1.963}}, "Pb": {"O": {"number": 6.028, "median_distance_angstrom": 2.58}}, "Ta": {"O": {"number": 5.617, "median_distance_angstrom": 1.963}}}, "spectrum": {"note": "Near and below the gap it includes the defect states that so fast a quench leaves.", "photon_energy_ev": [3.4, 3.9, 4.4, 4.9, 5.4, 5.9, 6.4, 6.9, 7.4], "epsilon_2": [0.0, 0.0, 0.059, 0.613, 2.178, 4.38, 5.755, 6.109, 5.936]}, "notes_on_the_results": {"remarks": ["HSE06's highest filled and lowest empty levels at Γ, which may be a defect's, lie 4.07, 4.22, 4.30, 4.43 eV apart in the cells. It puts the six levels on each side of the gap 0.91 eV further apart, on average, than r²SCAN does.", "Tauc's line is fitted to the cells' mean r²SCAN spectrum of independent electrons, raised by that much, where α is 30,000 to 200,000 cm⁻¹. α first reaches 10,000 cm⁻¹ at 4.55 eV and 100,000 cm⁻¹ at 5.10 eV.", "The cells' own indices are 2.154, 2.164, 2.138, 2.102, and those cells' mean density is 7.838 g/cm³."]}, "run_times": ["melt and quench on the learned potential PET-MAD-S 1.6 (with VASP's single points, to correct its pressure), 6 runs (96 to 103 atoms): 8,019 to 9,516 s each on 4 vCPUs (AMD EPYC).", "r²SCAN+rVV10 relaxation in VASP, 6 runs (96 to 103 atoms): 730 to 2,303 s each on 16 vCPUs (AMD EPYC, Intel Xeon).", "r²SCAN response to a field in VASP, 4 runs (103 atoms): 1,841 to 3,340 s each on 16 vCPUs (AMD EPYC).", "r²SCAN+rVV10 force constants in VASP, 4 runs (103 atoms): 529 to 945 s each on 16 vCPUs (AMD EPYC, Intel Xeon).", "r²SCAN+rVV10 elastic constants in VASP, 6 runs (96 to 103 atoms): 792 to 1,436 s each on 16 vCPUs (AMD EPYC, Intel Xeon).", "HSE06 levels in VASP, 4 runs (103 atoms): 267 to 372 s each on 16 vCPUs (AMD EPYC, Intel Xeon).", "r²SCAN optical spectrum in VASP, 4 runs (103 atoms): 509 to 988 s each on 16 vCPUs (AMD EPYC, Intel Xeon).", "r²SCAN response to a field in VASP (again, by damped steps, as the Born charges had missed their sum rule), 3 runs (103 atoms): 4,664 to 5,700 s each on 16 vCPUs (AMD EPYC)."]}